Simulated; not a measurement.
{"formula": "Y6SbP2S3", "space_group": "C2/m", "property": "relaxed structure and formation energy", "method": {"name": "r²SCAN", "program": "dft", "known_error": "On compounds other than oxides and halides in our tests, it missed measured formation enthalpies by 0.06 eV per atom and volumes by 1.6% on average. Its competing phases and elements may have used any of our builds. Put on one zero, their energies agreed within 0.13 meV per atom in nine of ten, but about one magnetic run in fifty ended in another state."}, "notes": ["A learned potential took the relaxation's first steps, and DFT finished it. No distortion of lower symmetry was looked for, except any that an order of spins or orbitals brings, so the crystal may be unstable against one.", "The values with spin–orbit coupling rest on a further run, with no atom moved. All the others leave it out.", "The hull is built from a list of measured and predicted phases of these elements, in the same method. Most of those were relaxed by a learned potential and then loosely by DFT, which in a few left the potential's cell as it was.", "In our tests the cohesive energies of 22 transition metals missed by 0.4 eV per atom on average, and a compound carries its elements' errors in proportion.", "The states at the Fermi level are averaged over about 0.1 eV.", "A label such as Y1 counts that element's sites, in the structure's order.", "Our list of phases has no other structure of this formula, so none was compared."], "structure": {"cell": {"a": 17.557, "b": 4.028, "c": 8.089, "beta": 102.89}, "sites": [["Y", "4i", 0.1699, 0, 0.5784], ["Y", "4i", 0.1734, 0, 0.0986], ["Y", "4i", 0.4959, 0, 0.7306], ["Sb", "2a", 0, 0, 0], ["P", "4i", 0.3322, 0, 0.664], ["S", "2c", 0, 0, 0.5], ["S", "4i", 0.335, 0, 0.1667]], "relaxed_in": "r²SCAN", "before_relaxation": {"source": "a calculated one from the Alexandria database", "space_group": "C2/m", "cell": {"a": 17.585, "b": 4.032, "c": 8.1, "beta": 102.86}, "sites": [["Y", "4i", 0.17, 0, 0.5784], ["Y", "4i", 0.174, 0, 0.0986], ["Y", "4i", 0.496, 0, 0.7297], ["Sb", "2a", 0, 0, 0], ["P", "4i", 0.3323, 0, 0.6644], ["S", "2c", 0, 0, 0.5], ["S", "4i", 0.3354, 0, 0.1672]]}}, "values": {"formation_energy_eV_per_atom": -1.998, "energy_above_hull_meV_per_atom": 46, "cohesive_energy_eV_per_atom": 5.57, "band_gap_eV": 0.0, "states_at_fermi_level_per_eV_per_atom": 0.3, "unenhanced_sommerfeld_coefficient_mJ_per_K2_per_mol_of_atoms": 0.72, "density_g_per_cm3": 4.84, "volume_Å3_per_atom": 23.23, "magnetic_order": "none", "formation_energy_with_spin_orbit_eV_per_atom": -1.999, "band_gap_with_spin_orbit_eV": 0.0, "states_at_fermi_level_with_spin_orbit_per_eV_per_atom": 0.3, "dimensions_of_bonding": 3, "is_polar": false, "nearest_neighbours_Å": {"Y–S": 2.76, "Y–P": 2.78, "Y–Sb": 2.96}, "neighbours": {"Y1": "3 P (1 at 2.78 and 2 at 2.81 Å) and 3 S (2 at 2.90 and 1 at 2.91 Å) [YP₃S₃ octahedron]", "Y2": "3 S (1 at 2.77 and 2 at 2.92 Å), 2 P at 2.80 Å and 1 Sb at 2.97 Å", "Y3": "3 S (2 at 2.76 and 1 at 2.90 Å), 1 P at 2.80 Å and 2 Sb at 2.96 Å [YS₃P, with angles of 91, 93, 94 and 175°]", "Sb": "6 Y (4 at 2.96 and 2 at 2.97 Å) [octahedron, angles 86 to 94°]", "P": "6 Y (1 at 2.78, 3 at 2.80 and 2 at 2.81 Å)", "S1": "6 Y (4 at 2.76 and 2 at 2.91 Å)", "S2": "6 Y (1 at 2.77, 3 at 2.90 and 2 at 2.92 Å)"}, "shortest_distances_of_other_pairs_Å": {"Y–Y": 3.76}, "lowest_mixture_of_other_formulas": [{"formula": "Y3PS2", "space_group": "Immm", "share_of_atoms": 0.5, "formation_energy_eV_per_atom": -2.194, "structure_is_from": "Alexandria"}, {"formula": "Y2PS", "space_group": "R-3m", "share_of_atoms": 0.333, "formation_energy_eV_per_atom": -2.142, "structure_is_from": "the Materials Project"}, {"formula": "YSb", "space_group": "Fm-3m", "share_of_atoms": 0.167, "formation_energy_eV_per_atom": -1.399, "structure_is_from": "the Materials Project"}], "energy_above_that_mixture_meV_per_atom": 46}, "notes_on_the_results": {"notes": ["Through its 3 P and 3 S, Y1 shares edges with 12 Y, and corners with 6 Y (Y–P/S–Y 176 to 180°). Through its 2 P and 3 S, Y2 shares edges with 8 Y, and corners with 9 Y (Y–P/S–Y 93 to 177°). Through its 1 P and 3 S, Y3 shares edges with 5 Y, and corners with 10 Y (Y–S/P–Y 93 to 180°). That count leaves out Sb.", "The formation energy is relative to hcp Y (ferromagnetic in r²SCAN, unlike the real metal; the moments lower that metal by about 40 meV per Y atom), rhombohedral Sb, black P (measured enthalpies usually start from red P or else from white P, which lies higher) and orthorhombic S₈.", "No lower state came from starting with parallel spins."]}, "run_times": {"relaxation_and_ground_state": ["The learned potential PET-MAD, first guess at the structure, which DFT may not use (12 atoms): 13 s on 4 vCPUs (AMD EPYC).", "r²SCAN single point, 2 runs (12 atoms): 15 s (135 k-points, light settings) and 19 s (36 k-points, spin-polarised) on 4 vCPUs (AMD EPYC).", "r²SCAN single point, 3 runs (12 atoms): from 10 s (135 k-points, spin-polarised, light settings) to 13 s (288 k-points) on 16 vCPUs (AMD EPYC), summing to 33 s.", "r²SCAN relaxation (12 atoms, 162 k-points, 5 steps): 16 s on 16 vCPUs (AMD EPYC).", "r²SCAN single point with band energies (12 atoms, 160 k-points, bands at 233 k-points): 16 s on 16 vCPUs (AMD EPYC).", "r²SCAN single point with density of states (12 atoms, 80 k-points, 640-point k-mesh for the density of states): 14 s on 16 vCPUs (AMD EPYC).", "r²SCAN+SOC single point with density of states (12 atoms, 80 k-points, 640-point k-mesh for the density of states): 47 s on 16 vCPUs (AMD EPYC).", "Together these used 37 vCPU-minutes."]}}